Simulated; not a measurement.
{"formula": "La6IO12", "space_group": "R-3", "property": "Bader charges", "method": {"name": "r²SCAN, with Bader's analysis of the density", "program": "our DFT code", "known_error": "In our tests on over 100 crystals, our DFT code's and VASP's mean charges of an element differed by 0.01 e in the median, and by about 0.3 e at most, in perchlorates, where our DFT code's match a calculation with all the electrons."}, "notes": ["Sites are numbered by element in the order of the structure's list, and are given only where an element's atoms differ by 0.05 e or more.", "A Bader charge is not an oxidation state: in a salt it's usually smaller, and in an alloy it also counts how the atoms share the space.", "Our own script averages the atoms' charges, and gives any maximum of the density on a bond between two like atoms of a non-metal or metalloid to those atoms.", "Electrons between the atoms, as in an electride, count as an atom's unless the density has a maximum there.", "The values leave out spin–orbit coupling.", "The remaining notes are on the crystal's structure and ground state.", "Without a U, r²SCAN can turn an insulating oxide or halide with moments into a metal.", "r²SCAN can give a metal moments that are too large, or that the real one lacks, and can choose the wrong order."], "caution": "The crystal's structure or ground state is in some doubt; see the notes after the results.", "values": {"mean_charges_e": {"La": 2.14, "I": 2.9, "O": -1.31}, "charges_of_unlike_sites_e": {"O1": -1.37, "O2": -1.25}, "mean_basin_volumes_Å3": {"La": 19.1, "I": 11.7, "O": 15.5}}, "structure": {"cell": {"a": 10.397, "c": 9.988}, "sites": [["La", "18f", 0.0452, 0.2537, 0.6474], ["I", "3a", 0, 0, 0], ["O", "18f", 0.0359, 0.2271, 0.4044], ["O", "18f", 0.0428, 0.1826, 0.8921]], "relaxed_in": "r²SCAN", "starting_structure": "a calculated one from the Alexandria database"}, "ground_state": {"method": "r²SCAN", "program": "our DFT code", "energy_above_hull_meV_per_atom": 35, "magnetic_order": "ferromagnetic", "kind_of_order_is_decided_in_this_method": false}, "notes_on_the_results": {"notes": ["The remaining notes are on the crystal's structure and ground state.", "The magnetic order is undecided, since a rougher run with opposed spins, which are slight within the atomic spheres, ended near or below parallel spins and wasn't followed up."]}, "run_times": {"this_property": ["Our DFT code, r²SCAN single point with Bader charges (19 atoms, 7×7×7 k-mesh, spin-polarised): 34 s on 16 vCPUs (AMD EPYC)."]}}